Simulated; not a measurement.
{"formula": "NiPS", "space_group": "P2_13", "property": "Bader charges", "method": {"name": "r²SCAN, with Bader's analysis of the density", "program": "our DFT code", "known_error": "In our tests on over 100 crystals, our DFT code's and VASP's mean charges of an element differed by 0.01 e in the median, and by about 0.3 e at most, in perchlorates, where our DFT code's match a calculation with all the electrons."}, "notes": ["A Bader charge is not an oxidation state: in a salt it's usually smaller, and in an alloy it also counts how the atoms share the space.", "Our own script averages the atoms' charges, and gives any maximum of the density on a bond between two like atoms of a non-metal or metalloid to those atoms.", "Electrons between the atoms, as in an electride, count as an atom's unless the density has a maximum there.", "The remaining notes are on the crystal's structure and ground state.", "A real form can lie above another if it is made at high pressure or temperature. DFT can also misrank two forms, as r²SCAN puts rutile above anatase, and hcp Co above bcc."], "caution": "The crystal's structure or ground state is in some doubt; see the notes after the results.", "structure": {"cell": {"a": 5.54}, "sites": [["Ni", "4a", 0.0056, 0.0056, 0.0056], ["P", "4a", 0.611, 0.611, 0.611], ["S", "4a", 0.3887, 0.3887, 0.3887]], "relaxed_in": "r²SCAN", "starting_structure": "a measured one from the Crystallography Open Database"}, "values": {"mean_charges_e": {"Ni": 0.45, "P": 0.22, "S": -0.66}, "mean_basin_volumes_Å3": {"Ni": 10.3, "P": 15.0, "S": 17.2}}, "ground_state": {"method": "r²SCAN", "program": "our DFT code", "energy_above_hull_meV_per_atom": 32, "magnetic_order": "ferromagnetic", "kind_of_order_is_decided_in_this_method": false}, "notes_on_the_results": {"notes": ["The remaining notes are on the crystal's structure and ground state.", "The crystal lies 32 meV per atom above another structure of this formula, one built by analogy with a form of PdPS, in space group Pbcn.", "The magnetic order is undecided, since the lowest states are too close to rank with confidence. DFT often gives a metal weak moments that the real one lacks, so this one's may not be real."]}, "run_times": {"this_property": ["Our DFT code, r²SCAN single point with Bader charges (12 atoms, 864 k-points, spin-polarised): 35 s on 16 vCPUs (AMD EPYC)."]}}